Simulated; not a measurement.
{"formula": "Y2TiO5", "space_group": "Pnma", "property": "effective masses", "method": {"name": "r²SCAN without spin–orbit coupling or phonons, as the bare bands' conductivity masses, averaged over each edge's carriers at 300 K", "program": "The DFT code and BoltzTraP2 26.3.1", "known_error": "In our tests against HSE06 with spin–orbit coupling, r²SCAN's mean masses were 8% off for the electrons of 12 semiconductors and 13% off for the holes of nine, which were mostly too light."}, "notes": ["A carrier's mass is the harmonic mean over directions.", "The distance to the next band is the least at one k-point, among the states within 0.1 eV of the edge.", "Values are capped at 50 mₑ. A heavier mass is only rough, and the interpolation's noise can make it far too light.", "Coordinates of k are in the reciprocal axes of the conventional cell.", "The remaining notes are on the crystal's structure and ground state.", "In a wide-gap oxide of Ti, V, Nb, Ta, Mo or W, the gap in r²SCAN is typically 0 to 15% below the measured edge of absorption, by our tests."], "values": {"electron_mass_mₑ": 2.5, "electron_masses_by_direction_mₑ": {"along b": 1.5, "along c": 1.8, "along a": "over 50"}, "electron_density_of_states_mass_mₑ": 4.9, "effective_density_of_conduction_states_at_300_K_per_cm3": 2.7e+20, "conduction_bottom_at": "Γ", "distance_to_the_next_conduction_band_eV": 0.0, "hole_mass_mₑ": 2.0, "hole_masses_by_direction_mₑ": {"along c": 1.4, "along b": 1.4, "along a": "over 50"}, "hole_density_of_states_mass_mₑ": 6.4, "effective_density_of_valence_states_at_300_K_per_cm3": 4.1e+20, "valence_top_at": "near k = (0, 0.38, 0)", "distance_to_the_next_valence_band_eV": 0.0}, "structure": {"cell": {"a": 10.342, "b": 3.687, "c": 11.242}, "sites": [["Y", "4c", 0.1157, 0.25, 0.2231], ["Y", "4c", 0.1362, 0.25, 0.5564], ["Ti", "4c", 0.1737, 0.25, 0.8809], ["O", "4c", 0.0065, 0.25, 0.8459], ["O", "4c", 0.2249, 0.25, 0.043], ["O", "4c", 0.2561, 0.25, 0.7299], ["O", "4c", 0.2652, 0.25, 0.3837], ["O", "4c", 0.4944, 0.25, 0.1052]], "relaxed_in": "r²SCAN", "starting_structure": "a calculated one from the Materials Project"}, "ground_state": {"method": "r²SCAN", "program": "dft", "energy_above_hull_meV_per_atom": 0, "magnetic_order": "none"}, "notes_on_the_results": {"notes": ["Electrons, whose edge lies at Γ: 1.50 mₑ along b, 1.83 along c and 340 along a, with a harmonic mean of 2.47. Their density-of-states mass, with all bands and valleys, is 4.89 mₑ. At the edge's own wavevector, the next band lies 0.01 eV higher. Among the states within 0.1 eV of the edge, that vertical distance falls to zero.", "Holes, whose edge lies at a point near k = (0, 0.38, 0): 1.37 mₑ along c, 1.38 along b and 64 along a, with a harmonic mean of 2.04. Their density-of-states mass, with all bands and valleys, is 6.40 mₑ. At the edge's own wavevector, the next band lies 0.02 eV lower. Among the states within 0.1 eV of the edge, that vertical distance falls to zero."]}, "run_times": {"this_property": ["r²SCAN single point with band energies, 2 runs (32 atoms, 24 k-points): 29 s (bands at 2 k-points) and 37 s (bands at 32 k-points) on 4 vCPUs (Intel Xeon 6975P-C).", "r²SCAN single point with band energies, 4 runs (32 atoms, 24 k-points): from 4 s (bands at 98 k-points) to 10 s (bands at 320 k-points) on one H100 GPU, summing to 29 s.", "r²SCAN single point with band energies (32 atoms, 24 k-points, bands at 320 k-points): 49 s on 16 vCPUs (AMD EPYC).", "BoltzTraP2, band interpolation and Boltzmann transport (32 atoms, 12 bands, 538 irreducible k-points): 11 s on 4 vCPUs (AMD EPYC).", "Together these used 18 vCPU-minutes and 29 s of an H100."]}}